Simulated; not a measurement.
{"material": "Fm-3m YP(100) on Fm-3m NbN(100)", "family": "joints between two conductors", "design": {"substrate": "NbN", "film": "YP", "fit": 1}, "method": "One abrupt interface between two stoichiometric slabs in vacuum, at 0 K, with the film strained to the substrate. Indices are on the axes of each space group's standard setting. Each crystal was relaxed beforehand in r²SCAN+rVV10 in VASP. The learned potential PET-MAD ranked its faces and endings, and with D3 chose the arrangement, and but for magnetic metals and some other magnets set the film's thinning and inner displacements and each slab's far face, which DFT holds as they are. r²SCAN+rVV10 in our DFT code (PAW, 480 eV, dipole correction) relaxed up to 6 Å on each side of the interface, and the same atoms of each slab alone, for up to three pairs of endings. The values are those of the pair with the highest work of separation less the cost of its two cuts, which is the potential's less what the bare slabs gain in DFT.", "check_against_measurements": {"summary": "The works were compared with published values for 30 pairs. The 6 pairs of solid elements, whose values rest on estimated surface energies, were 0.27 J/m² off (root mean square), but the 24 of a metal on a carbide, nitride or boride, mostly measured as liquid drops and then raised by 28% (the median by which the solid metals' calculated surface energies exceed their liquids' measured surface tensions), were 1.3 J/m² too high on average, and their differences hardly beat predicting none (1.15 against 1.26 J/m²). The work functions of 41 faces, nearly all of elements, were 0.31 eV off, and 0.11 eV too low on average. Works between other compounds, and the distance, are unchecked. About a fifth of the library was added after this comparison: most of its magnets, ordered alloys and semimetals, every crystal of over 24 atoms, and those with Pr, Nd or a noble gas.", "properties": {"work of separation": {"bar": "missed, with an error in a change of 1.18 J/m², against a bar of 0.45 and 1.44 for predicting no change", "least_change_taken_as_resolved": "1.45 J/m²"}, "contact potential": {"bar": "missed, with an error in a change of 0.41 eV, against a bar of 0.30 and 0.82 for predicting no change", "least_change_taken_as_resolved": "0.45 eV"}}}, "warnings": ["Nothing tests how far the two crystals would react in time, or whether this interface could be grown. Other faces, endings or oxygen contents can give very different values."], "caution": "Some of these results are doubtful; see the notes after them.", "substrate": {"formula": "NbN", "space_group": "Fm-3m", "lattice_lengths_A": [4.404, 4.404, 4.404], "face": "(100)", "cells_in_the_ending": 1, "outer_planes_before_relaxing": "NbN, NbN at 2.2 Å", "on_the_relaxed_bare_face": "each element's outermost atom lies at a depth of 0.0 Å for N and 0.3 Å for Nb", "bare_work_function_eV": 3.11}, "film": {"formula": "YP", "space_group": "Fm-3m", "lattice_lengths_A": [5.67, 5.67, 5.67], "face": "(100)", "cells_in_the_ending": 1, "outer_planes_before_relaxing": "YP, YP at 2.8 Å", "on_the_relaxed_bare_face": "each element's outermost atom lies at a depth of 0.0 Å for P and 0.1 Å for Y", "note": "The lattice lengths are the unstrained crystal's, and the bare levels the strained film's.", "bare_work_function_eV": 4.02}, "fit": "5 cells of YP(100) on 8 of NbN(100), with [031] along [001], in 77.6 Å² and 146 atoms; the film is strained by −1.7% and −1.7% in the plane and +0.5% along its normal", "values": {"work_of_separation_J_per_m2": 1.21, "shortest_distance_across_A": 2.47, "contact_potential_eV": 0.91}, "standard_errors": {}, "definitions": {"work_of_separation_J_per_m2": "The energy to part the interface into two relaxed slabs, with the film still strained.", "shortest_distance_across_A": "The shortest distance between an atom of the substrate and one of the film.", "contact_potential_eV": "The film's work function less the substrate's, on the bare faces that join."}, "search": ["the learned potential PET-MAD, with D3's dispersion, relaxed 32 placings, and has a work of separation of 1.17 J/m² for this one", "NbN ends, before relaxing and in one cell of its face, in NbN, NbN at 2.2 Å", "YP ends, before relaxing and in one cell of its face, in YP, YP at 2.8 Å"], "other_endings": [], "bonding": "shortest distance across 2.47 Å (Y–N, the film's atom first); contacts within 1.17 times their covalent radii and 0.7 Å of both atoms' shortest: Y–N 2.6 per nm² at 2.47–2.48 Å, P–Nb 7.7 per nm² at 2.71–2.97 Å, Y–Nb 5.2 per nm² at 3.26–3.37 Å", "structure": {"cell_A": [[6.229, 6.229, 0.0], [-6.229, 6.229, 0.0], [0.0, 0.0, 38.4]], "symbols": "Nb N Nb N Nb N Nb N Nb N Nb N Nb N Nb N Nb N Nb N Nb N Nb N Nb N Nb N Nb N Nb N Nb N Nb N Nb N Nb N Nb N Nb N Nb N Nb N Nb N Nb N Nb N Nb N Nb N Nb N Nb N Nb N Nb N Nb N Nb N Nb N Nb N Nb N Nb N Nb N Nb N Nb N Nb N Nb N Nb N Nb N Nb N Nb N Y P Y P Y P Y P Y P Y P Y P Y P Y P Y P Y P Y P Y P Y P Y P Y P Y P Y P Y P Y P Y P Y P Y P Y P Y P", "substrate_atoms": 96, "positions_from_the_learned_potential_A": [[-1.55, 4.67, 6.85], [-3.11, 3.12, 6.58], [-3.11, 3.12, 8.77], [-1.56, 4.67, 8.96], [-1.56, 4.67, 11.13], [-3.11, 3.11, 11.13], [3.11, 9.19, 13.3], [-1.54, 4.49, 13.27], [-1.55, 4.83, 15.45], [-3.06, 3.25, 15.49], [3.14, 9.15, 17.64], [-1.5, 4.53, 17.6], [-1.55, 7.79, 6.85], [-3.11, 6.23, 6.58], [-3.11, 6.23, 8.77], [-1.56, 7.79, 8.96], [-1.56, 7.79, 11.13], [-3.11, 6.23, 11.13], [-2.95, 6.23, 13.31], [-1.57, 7.98, 13.3], [-1.57, 7.69, 15.51], [-3.24, 6.25, 15.52], [-2.94, 6.1, 17.65], [-1.63, 7.81, 17.69], [-4.67, 7.79, 6.85], [-6.22, 6.23, 6.58], [0.0, 0.0, 8.77], [1.56, 1.56, 8.96], [-4.67, 7.79, 11.13], [-6.23, 6.23, 11.13], [0.02, 12.31, 13.24], [-4.63, 7.63, 13.31], [1.59, 1.69, 15.52], [0.05, 0.09, 15.51], [-6.12, 6.17, 17.78], [-4.57, 7.78, 17.7], [1.56, 4.67, 6.85], [0.01, 3.12, 6.58], [0.0, 3.12, 8.77], [1.56, 4.67, 8.96], [1.56, 4.67, 11.13], [0.0, 3.11, 11.13], [0.21, 3.13, 13.28], [1.56, 4.89, 13.27], [1.57, 4.56, 15.45], [-0.13, 3.11, 15.43], [0.19, 3.18, 17.47], [1.53, 4.85, 17.6], [1.56, 7.79, 6.85], [0.01, 6.23, 6.58], [0.0, 6.23, 8.77], [1.56, 7.79, 8.96], [1.56, 7.79, 11.13], [0.0, 6.23, 11.13], [-0.19, 6.26, 13.28], [1.38, 7.81, 13.31], [1.68, 7.86, 15.52], [0.16, 6.28, 15.43], [-0.16, 6.2, 17.47], [1.39, 7.78, 17.67], [-4.67, 4.67, 6.85], [0.01, 9.34, 6.58], [0.0, 9.34, 8.77], [-4.67, 4.67, 8.96], [1.56, 10.9, 11.13], [0.0, 9.34, 11.13], [0.01, 9.54, 13.24], [-4.52, 4.67, 13.43], [1.48, 10.88, 15.77], [-0.02, 9.29, 15.5], [-0.09, 9.43, 17.78], [-4.56, 4.56, 18.0], [-1.55, 10.9, 6.85], [-3.11, 9.34, 6.58], [3.12, 3.12, 8.77], [4.67, 4.67, 8.96], [-1.56, 10.9, 11.13], [-3.11, 9.34, 11.13], [2.98, 3.16, 13.31], [4.55, 4.71, 13.43], [-1.45, 10.97, 15.77], [-2.96, 9.36, 15.52], [2.96, 3.27, 17.65], [4.57, 4.8, 18.0], [-1.55, 1.56, 6.85], [3.12, 6.23, 6.58], [3.12, 6.23, 8.77], [-1.56, 1.56, 8.96], [-1.56, 1.56, 11.13], [3.11, 6.23, 11.13], [3.14, 6.42, 13.29], [-1.36, 1.57, 13.31], [4.57, 7.75, 15.53], [3.09, 6.13, 15.48], [3.12, 6.46, 17.64], [-1.36, 1.59, 17.68], [1.87, 10.29, 31.7], [3.12, 7.79, 31.82], [3.12, 7.79, 28.96], [1.87, 10.28, 28.94], [1.87, 10.28, 26.11], [3.12, 7.79, 26.11], [3.12, 7.79, 23.27], [1.88, 10.29, 23.27], [1.85, 10.41, 20.43], [3.11, 7.79, 20.25], [-0.62, 2.81, 31.7], [-5.6, 6.55, 31.82], [-5.6, 6.55, 28.96], [-0.62, 2.81, 28.94], [-0.62, 2.81, 26.11], [-5.6, 6.54, 26.11], [-5.63, 6.53, 23.27], [-0.64, 2.82, 23.28], [-0.71, 2.8, 20.58], [-5.7, 6.57, 20.46], [0.63, 6.55, 31.7], [1.87, 4.06, 31.82], [1.87, 4.05, 28.96], [0.62, 6.55, 28.94], [0.63, 6.54, 26.11], [1.87, 4.05, 26.11], [1.88, 4.03, 23.27], [0.64, 6.54, 23.28], [0.71, 6.55, 20.58], [1.84, 3.95, 20.38], [4.36, 5.3, 31.7], [-0.62, 9.04, 31.82], [-0.62, 9.04, 28.96], [4.36, 5.3, 28.94], [4.36, 5.3, 26.11], [-0.62, 9.03, 26.11], [-0.6, 9.06, 23.27], [4.34, 5.3, 23.26], [4.38, 5.18, 20.43], [-0.53, 9.02, 20.45], [-3.11, 7.79, 31.7], [-1.87, 5.3, 31.82], [-1.87, 5.3, 28.96], [-3.12, 7.79, 28.94], [-3.11, 7.79, 26.11], [-1.87, 5.3, 26.11], [-1.89, 5.32, 23.27], [-3.12, 7.8, 23.29], [-3.12, 7.8, 20.56], [-1.85, 5.41, 20.38]], "relaxed_positions_A": [[-1.55, 4.67, 6.85], [-3.11, 3.12, 6.58], [-3.11, 3.12, 8.77], [-1.56, 4.67, 8.96], [-1.56, 4.67, 11.13], [-3.11, 3.11, 11.13], [3.12, 9.17, 13.3], [-1.55, 4.5, 13.28], [-1.58, 4.8, 15.45], [-3.12, 3.24, 15.47], [3.13, 9.12, 17.62], [-1.54, 4.49, 17.58], [-1.55, 7.79, 6.85], [-3.11, 6.23, 6.58], [-3.11, 6.23, 8.77], [-1.56, 7.79, 8.96], [-1.56, 7.79, 11.13], [-3.11, 6.23, 11.13], [-2.97, 6.21, 13.3], [-1.57, 7.96, 13.29], [-1.58, 7.67, 15.49], [-3.26, 6.22, 15.49], [-2.97, 6.09, 17.63], [-1.65, 7.81, 17.67], [-4.67, 7.79, 6.85], [-6.22, 6.23, 6.58], [0.0, 0.0, 8.77], [1.56, 1.56, 8.96], [-4.67, 7.79, 11.13], [-6.23, 6.23, 11.13], [0.02, 12.27, 13.27], [-4.66, 7.62, 13.29], [1.59, 1.68, 15.5], [0.02, 0.11, 15.49], [-6.12, 6.22, 17.74], [-4.57, 7.76, 17.68], [1.56, 4.67, 6.85], [0.01, 3.12, 6.58], [0.0, 3.12, 8.77], [1.56, 4.67, 8.96], [1.56, 4.67, 11.13], [0.0, 3.11, 11.13], [0.19, 3.11, 13.3], [1.55, 4.85, 13.27], [1.58, 4.55, 15.45], [-0.14, 3.11, 15.41], [0.19, 3.18, 17.47], [1.56, 4.86, 17.57], [1.56, 7.79, 6.85], [0.01, 6.23, 6.58], [0.0, 6.23, 8.77], [1.56, 7.79, 8.96], [1.56, 7.79, 11.13], [0.0, 6.23, 11.13], [-0.18, 6.24, 13.29], [1.37, 7.79, 13.29], [1.66, 7.81, 15.49], [0.14, 6.23, 15.4], [-0.18, 6.17, 17.46], [1.37, 7.76, 17.64], [-4.67, 4.67, 6.85], [0.01, 9.34, 6.58], [0.0, 9.34, 8.77], [-4.67, 4.67, 8.96], [1.56, 10.9, 11.13], [0.0, 9.34, 11.13], [-0.01, 9.54, 13.27], [-4.52, 4.65, 13.4], [1.42, 10.89, 15.73], [-0.01, 9.23, 15.49], [-0.11, 9.36, 17.74], [-4.6, 4.54, 17.95], [-1.55, 10.9, 6.85], [-3.11, 9.34, 6.58], [3.12, 3.12, 8.77], [4.67, 4.67, 8.96], [-1.56, 10.9, 11.13], [-3.11, 9.34, 11.13], [2.97, 3.14, 13.3], [4.52, 4.69, 13.4], [-1.42, 10.91, 15.73], [-2.96, 9.35, 15.49], [2.98, 3.26, 17.63], [4.6, 4.81, 17.96], [-1.55, 1.56, 6.85], [3.12, 6.23, 6.58], [3.12, 6.23, 8.77], [-1.56, 1.56, 8.96], [-1.56, 1.56, 11.13], [3.11, 6.23, 11.13], [3.12, 6.4, 13.3], [-1.37, 1.55, 13.3], [4.58, 7.76, 15.51], [3.13, 6.11, 15.47], [3.11, 6.46, 17.62], [-1.36, 1.6, 17.66], [1.86, 10.28, 31.7], [3.11, 7.79, 31.82], [3.1, 7.79, 28.96], [1.86, 10.28, 28.94], [1.86, 10.28, 26.11], [3.11, 7.79, 26.11], [3.11, 7.79, 23.29], [1.87, 10.28, 23.23], [1.85, 10.39, 20.39], [3.1, 7.78, 20.18], [-0.63, 2.81, 31.7], [-5.61, 6.55, 31.82], [-5.62, 6.54, 28.96], [-0.64, 2.81, 28.94], [-0.63, 2.8, 26.11], [-5.61, 6.54, 26.11], [-5.63, 6.52, 23.28], [-0.64, 2.81, 23.27], [-0.71, 2.79, 20.58], [-5.7, 6.57, 20.4], [0.61, 6.55, 31.7], [1.86, 4.05, 31.82], [1.86, 4.05, 28.96], [0.61, 6.55, 28.94], [0.61, 6.54, 26.11], [1.86, 4.05, 26.11], [1.87, 4.04, 23.29], [0.62, 6.53, 23.27], [0.69, 6.55, 20.58], [1.82, 3.94, 20.28], [4.35, 5.3, 31.7], [-0.63, 9.04, 31.82], [-0.63, 9.04, 28.96], [4.35, 5.3, 28.94], [4.35, 5.3, 26.11], [-0.63, 9.03, 26.11], [-0.62, 9.05, 23.28], [4.33, 5.29, 23.23], [4.36, 5.18, 20.39], [-0.54, 9.01, 20.4], [-3.12, 7.79, 31.7], [-1.88, 5.3, 31.82], [-1.88, 5.3, 28.96], [-3.13, 7.79, 28.94], [-3.12, 7.79, 26.11], [-1.88, 5.3, 26.11], [-1.89, 5.31, 23.29], [-3.12, 7.79, 23.27], [-3.13, 7.79, 20.54], [-1.85, 5.41, 20.29]], "largest_force_eV_per_A": 0.067}, "notes_on_the_results": {"warnings": ["YP has few states at its Fermi level, which its faces, strain or doping can therefore move, and it's calculated without spin–orbit coupling."]}, "run_times": ["structure search with the learned potential PET-MAD and D3 (146 atoms): 249 s on 16 vCPUs (AMD EPYC).", "r²SCAN+rVV10 relaxation of a slab in our DFT code, 3 runs (50 to 146 atoms): 22 to 273 s each on 16 vCPUs (AMD EPYC).", "r²SCAN+rVV10 single point of a slab in our DFT code (146 atoms): 269 s on 60 vCPUs (Intel Xeon).", "r²SCAN+rVV10 single point of a slab in our DFT code, 2 runs (50 to 96 atoms): 56 to 345 s each on 16 vCPUs (Intel Xeon)."]}